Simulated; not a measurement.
{"title": "Co-reactant's ligand exchange, on α-cristobalite SiO₂(101) with 4.9 single silanols per nm²: first LaCp₃ binds at O–H and loses Cp as CpH; and in this step H₂O replaces the grafted group's Cp with OH, releasing CpH", "sort": "co-reactant's ligand exchange", "process": "Steps of this sort occur in a co-reactant's half-cycle of atomic layer deposition. These molecules and this surface are one of many combinations that were calculated for comparison, and need not be a working process.", "equation": "O–La(C₅H₅)₂* + H₂O → O–La(C₅H₅)(OH)* + CpH", "notation": "A star marks what is bound to the surface. The atoms before a grafted atom count the surface's hydrogens that its ligands have taken, and it may be bonded to more. Cp is cyclopentadienyl.", "surface": "α-cristobalite SiO₂(101) with 4.9 single silanols per nm², carrying the product of O–H* + LaCp₃ → O–La(C₅H₅)₂* + CpH. Its La atom is bonded to two O and two OH of the face's own", "molecules": ["LaCp₃, tris(cyclopentadienyl)lanthanum", "H₂O, water", "CpH, cyclopentadiene"], "series": [{"series": "on several surfaces: first LaCp₃ binds at X–H and loses Cp as CpH; and in this step H₂O replaces the grafted group's Cp with OH, releasing CpH", "what_changes": "the surface", "here": "α-cristobalite SiO₂(101) with 4.9 single silanols per nm²"}, {"series": "on α-cristobalite SiO₂(101) with 4.9 single silanols per nm²: first M(C₅H₅)₃ binds at O–H and loses Cp as CpH; and in this step H₂O replaces the grafted group's Cp with OH, releasing CpH", "what_changes": "the central atom M", "here": "La"}, {"series": "on α-cristobalite SiO₂(101) with 4.9 single silanols per nm²: first LaL₃ binds at O–H and loses L as HL; and in this step H₂O replaces the grafted group's L with OH, releasing HL", "what_changes": "the ligand L", "here": "Cp"}, {"series": "on α-cristobalite SiO₂(101) with 4.9 single silanols per nm²: first LaCp₃ binds at O–H and loses Cp as CpH; and in this step H₂O replaces the grafted group's Cp with OH, releasing CpH, with or without a helper, whose own adsorption counts in energies from the gas", "what_changes": "the helping molecule", "here": "none"}], "method": {"slab": "The slab was cut from the bulk crystal, with two sheets of tetrahedra. Its lowest layers are held at the bulk's places, and their cut bonds are capped with H. Its top was annealed with the learned potential PET-MAD-S 1.6, and r²SCAN+rVV10 then chose among several forms. The cell has r²SCAN+rVV10's own lattice constants. For this record DFT relaxed all but the 40 held atoms of the slab's 132 (LaSi₃₂C₁₀H₂₅O₆₄), in a periodic cell of 12.86 by 12.86 Å at 99° (1.63 nm²) that is 25 Å high. Any DFT that went into making the slab beforehand, as for its lattice constants, was done in our DFT code, another plane-wave PAW code.", "dft": "Plane-wave PAW DFT in VASP 6.6.1, with a cutoff of 500 eV, the Γ point alone, Gaussian smearing of 0.01 eV and a dipole correction. Each gas is one molecule in a box, at the same cutoff. The PAW datasets are VASP's C_GW_new, H_GW, La_GW, O_GW_new and Si, whose projectors are applied in real space on slabs. Structures were converged on r²SCAN+rVV10's own forces, to 0.03 eV/Å unless a doubt says otherwise, by our optimiser, in which a learned potential only chooses the next point. Each energy is then a single point from a fresh start, with its total moment held at a whole number. Where a closed shell on a slab had orbitals that polarise easily, or a narrow gap, a start with opposed moments was tried too, and a triplet if that won, if the gap was narrow or, in r²SCAN+rVV10, if one atom had filled and empty levels close together. A molecule with a small gap was tried at other total moments. Other methods began from r²SCAN+rVV10's moments, and on a slab kept an open shell's total. The lowest state is given, and that search can miss a lower one. The values in HSE06-D3(BJ), rev-vdW-DF2 and RPBE are such single points on r²SCAN+rVV10's structures, and not those methods' own minima or saddles. RPBE has no dispersion term, so can put a state that dispersion binds, as it does a large adsorbed molecule, far too high. Short launches in RPBE start each run, seed its spins, and print the charges of r²SCAN+rVV10's orbitals, which they then hold still. Their energies and forces, of which VASP can warn, aren't used.", "search": "Paths were searched with the potential PET-MAD (PET-MAD-S 1.6, learned from r²SCAN without spin), with D3(BJ) added. From 10 choices of reacting atoms it relaxed 224 poses with the bonds half made, tried to climb from 32 of them to saddles, and drove the bonds from 20 other starts, and found 28 paths, repeats included. The choices were of these sorts: at the grafted La, with the molecule's hydrogen going straight to the C₅H₅; at the grafted La, with the molecule's proton passed on by an OH bonded to one La and one Si; at the grafted La, with the molecule's proton passed on by an OH bonded to one Si. A second learned potential made 156 further searches for saddles and relaxed 200 poses of the adsorbed gas. The path that is given began as the second potential's proposal. 6 of the lowest paths were then tried in DFT. The record gives one that runs downhill from the gas if there is one, and otherwise the lowest, preferring those without side reactions. Each saddle has a negative curvature in DFT, and was followed down on both sides. A lower path, or another reaction altogether, may exist. Any barrier between the gas and the path's start wasn't searched for in DFT.", "zero_point_terms": "They are harmonic, from the vibrations of 14 atoms at and around the reacting bonds, with all the others held. Each is for r²SCAN+rVV10's own states, and needn't suit a method whose value is between others. DFT's are from central differences of 0.03 Å, which soften the turning of an X–H, so that a free H₂'s or HF's reads up to about 200i cm⁻¹. "}, "known_errors": ["This sort of step missed our check against measurements. Against 4 measured apparent activation energies, of silanes with silica's OH and of water with Al–CH₃, with zero-point terms added, r²SCAN+rVV10 was off by 0.27 eV on average (31% of their mean size), and too low in 2. On the same structures the error was 0.26 eV (30%) in HSE06-D3(BJ), 0.28 eV (33%) in rev-vdW-DF2, 0.48 eV (56%) in RPBE. Of 5 differences over 0.3 eV between those cases, r²SCAN+rVV10 had the right sign in 3, and was off by 0.45 eV (55%) on average. One reference was measured in supercritical CO₂, and one is our slope through two measured rates. No barrier of a metal precursor, or on a nitride, was checked. As a rough test of energies, one molecule's ligand exchanges in r²SCAN+rVV10 released this share of a whole cycle's measured heat, which includes the film's condensation: 72% for Al₂O₃. These checks, and any counts of repeated searches, are from calculations in our DFT code, another code. On our DFT code's structures for 81 cases, VASP's barriers and energies differed from that code's by a mean 0.016 eV in r²SCAN+rVV10 (1.4% of their mean size), by 0.009 eV or less in HSE06-D3(BJ) and RPBE (under 1%), and by 0.031 eV in rev-vdW-DF2 (3%). In the 38 quickest of 64 cases that were repeated whole, r²SCAN+rVV10's values differed by a median 0.013 eV (1%). But three of those searches ended with another path or site, and had values up to fourfold, or 1.5 eV, apart.", "In 97 random steps of this kind, searched with one potential, a second search with twice the tries found a path more than 0.1 eV lower, or one with no barrier, in 16, where barriers averaged 0.9 eV. Three slower ones hadn't ended, and neither search can find a mechanism that wasn't among its routes.", "In our DFT code, a finer k-mesh moved barriers and reaction energies by under 0.01 eV on average (under 1%), and by 0.17 eV at most.", "Energies are electronic ones, extrapolated to no smearing, with no zero-point, thermal or entropy terms and no spin–orbit coupling. They hold for this slab and coverage, and the slab's size wasn't varied for this case."], "doubts": ["Some of these results are doubtful; see the notes after them."], "reacting_bonds": {"site_and_mechanism": "at the grafted La, with the molecule's hydrogen going straight to the C₅H₅", "bonds_to_form": ["H134–C114", "La112–O133"], "bonds_to_break": ["O133–H134"], "bonds_free_to_break_or_stay": ["La112–C113", "La112–C114", "La112–C115", "La112–C116", "La112–C117"]}, "outcome": "One saddle was found on the path. The path's largest rise is from the adsorbed complex to the products apart.", "values": [{"quantity": "barrier", "definition": "The energy of the saddle less that of the adsorbed complex. The path itself starts 0.31 eV above the latter, and no barrier between those two was calculated.", "eV": {"r²SCAN+rVV10": 1.06, "HSE06-D3(BJ)": 1.12, "rev-vdW-DF2": 0.96, "RPBE": 0.84}, "agreement": "The slab's 3 methods with dispersion span 0.16 eV, or 15% of r²SCAN+rVV10's value.", "zero_point_term_to_add_eV": {"r²SCAN+rVV10": -0.19}}, {"quantity": "saddle's energy from the gas", "definition": "The energy of the saddle less that of the reactants apart. It's negative where the saddle lies below the gas's level.", "eV": {"r²SCAN+rVV10": 0.22, "HSE06-D3(BJ)": 0.32, "rev-vdW-DF2": 0.18, "RPBE": 0.46}, "agreement": "The slab's 3 methods with dispersion agree on the sign, and span 0.14 eV, or 64% of r²SCAN+rVV10's value. RPBE, without dispersion, has the same sign as r²SCAN+rVV10.", "zero_point_term_to_add_eV": {"r²SCAN+rVV10": -0.07}}, {"quantity": "reverse barrier", "definition": "The energy of the saddle less that of the path's end.", "eV": {"r²SCAN+rVV10": 0.37, "HSE06-D3(BJ)": 0.47, "rev-vdW-DF2": 0.37, "RPBE": 0.46}, "agreement": "The slab's 3 methods with dispersion span 0.10 eV, or 27% of r²SCAN+rVV10's value.", "zero_point_term_to_add_eV": {"r²SCAN+rVV10": -0.1}}, {"quantity": "largest rise", "definition": "Each method's own largest rise from one state to a later one, between the reactants and the products, among the states that it calculated. In r²SCAN+rVV10 it's from the adsorbed complex to the products apart.", "eV": {"r²SCAN+rVV10": 1.14, "HSE06-D3(BJ)": 1.12, "rev-vdW-DF2": 0.96, "RPBE": 0.84}, "agreement": "The slab's 3 methods with dispersion span 0.18 eV, or 16% of r²SCAN+rVV10's value.", "zero_point_term_to_add_eV": {"r²SCAN+rVV10": -0.11}}, {"quantity": "adsorption energy", "definition": "The energy of the adsorbed complex less that of the reactants apart. It's negative where the gas binds, before it reacts. Only places near the reacting sites were searched.", "eV": {"r²SCAN+rVV10": -0.84, "HSE06-D3(BJ)": -0.8, "rev-vdW-DF2": -0.78, "RPBE": -0.38}, "agreement": "The slab's 3 methods with dispersion agree on the sign, and span 0.06 eV, or 7% of r²SCAN+rVV10's value. RPBE, without dispersion, has the same sign as r²SCAN+rVV10.", "zero_point_term_to_add_eV": {"r²SCAN+rVV10": 0.12}}, {"quantity": "reaction energy", "definition": "The energy of the products apart less that of the reactants apart. It's negative where the step releases energy. The surface after was relaxed from this path's end, and may not be in its lowest form.", "eV": {"r²SCAN+rVV10": 0.3, "HSE06-D3(BJ)": 0.31, "rev-vdW-DF2": 0.17, "RPBE": -0.24}, "agreement": "The slab's 3 methods with dispersion agree on the sign, and span 0.14 eV, or 47% of r²SCAN+rVV10's value. RPBE, without dispersion, has the opposite sign to r²SCAN+rVV10.", "zero_point_term_to_add_eV": {"r²SCAN+rVV10": 0.02}}, {"quantity": "reaction energy before anything leaves", "definition": "The energy of the path's end less that of the reactants apart.", "eV": {"r²SCAN+rVV10": -0.14, "HSE06-D3(BJ)": -0.15, "rev-vdW-DF2": -0.19, "RPBE": 0.0}, "agreement": "The slab's 3 methods with dispersion agree on the sign, and span 0.05 eV, or 36% of r²SCAN+rVV10's value.", "zero_point_term_to_add_eV": {"r²SCAN+rVV10": 0.03}}, {"quantity": "desorption energy of what leaves", "definition": "The energy of the products apart less that of the path's end. It includes the surface's relaxation afterwards, and no barrier to it was searched for.", "eV": {"r²SCAN+rVV10": 0.44, "HSE06-D3(BJ)": 0.46, "rev-vdW-DF2": 0.36, "RPBE": -0.24}, "agreement": "The slab's 3 methods with dispersion agree on the sign, and span 0.10 eV, or 23% of r²SCAN+rVV10's value. RPBE, without dispersion, has the opposite sign to r²SCAN+rVV10.", "zero_point_term_to_add_eV": {"r²SCAN+rVV10": -0.01}}], "rate_constants": {"about": "log₁₀ of rates in s⁻¹ over one saddle at one site, by harmonic transition-state theory. Each takes its method's energies, and r²SCAN+rVV10's quantum vibrations of the atoms that the zero-point terms cover, with those under 50 cm⁻¹ raised to that. The spread is that of the methods with dispersion. It isn't the whole error, since tunnelling, other paths, anharmonic motion and the other atoms' entropy are left out. None is given where a barrier is too low for the theory, or from a molecule that the method binds by under 3kT. They haven't been checked against measurements, and aren't rates of growth or etching.", "tables": [{"of": "From the gas over the saddle. It's for a free site and an ideal gas at 1 Torr, and holds while adsorbed molecules mostly desorb again. None is given where they would mostly fill the site.", "rates": [{"celsius": 100, "log10_per_second": {"r²SCAN+rVV10": 1.0, "HSE06-D3(BJ)": -0.3, "rev-vdW-DF2": 1.6, "RPBE": -2.2}, "spread_in_decades": 1.9}, {"celsius": 200, "log10_per_second": {"r²SCAN+rVV10": 1.4, "HSE06-D3(BJ)": 0.4, "rev-vdW-DF2": 1.9, "RPBE": -1.1}, "spread_in_decades": 1.5}, {"celsius": 300, "log10_per_second": {"r²SCAN+rVV10": 1.7, "HSE06-D3(BJ)": 0.9, "rev-vdW-DF2": 2.1, "RPBE": -0.3}, "spread_in_decades": 1.2}, {"celsius": 400, "log10_per_second": {"r²SCAN+rVV10": 2.0, "HSE06-D3(BJ)": 1.3, "rev-vdW-DF2": 2.3, "RPBE": 0.2}, "spread_in_decades": 1.0}]}, {"of": "From the adsorbed complex over the saddle. The molecule can desorb instead, so this doesn't rank gases by how readily they react.", "rates": [{"celsius": 100, "log10_per_second": {"r²SCAN+rVV10": 1.5, "HSE06-D3(BJ)": 0.8, "rev-vdW-DF2": 2.9, "RPBE": 4.5}, "spread_in_decades": 2.1}, {"celsius": 200, "log10_per_second": {"r²SCAN+rVV10": 4.1, "HSE06-D3(BJ)": 3.5, "rev-vdW-DF2": 5.2, "RPBE": 6.5}, "spread_in_decades": 1.7}, {"celsius": 300, "log10_per_second": {"r²SCAN+rVV10": 5.8, "HSE06-D3(BJ)": 5.3, "rev-vdW-DF2": 6.7, "RPBE": 7.7}, "spread_in_decades": 1.4}, {"celsius": 400, "log10_per_second": {"r²SCAN+rVV10": 7.0, "HSE06-D3(BJ)": 6.6, "rev-vdW-DF2": 7.8, "RPBE": 8.7}, "spread_in_decades": 1.2}]}, {"of": "Backwards from the path's end over the saddle. The molecule can desorb instead, so this doesn't rank gases by how readily they react.", "rates": [{"celsius": 100, "log10_per_second": {"r²SCAN+rVV10": 8.3, "HSE06-D3(BJ)": 7.0, "rev-vdW-DF2": 8.3, "RPBE": null}, "spread_in_decades": 1.3}, {"celsius": 200, "log10_per_second": {"r²SCAN+rVV10": 9.1, "HSE06-D3(BJ)": 8.0, "rev-vdW-DF2": 9.0, "RPBE": null}, "spread_in_decades": 1.1}, {"celsius": 300, "log10_per_second": {"r²SCAN+rVV10": 9.6, "HSE06-D3(BJ)": 8.7, "rev-vdW-DF2": 9.5, "RPBE": null}, "spread_in_decades": 0.9}, {"celsius": 400, "log10_per_second": {"r²SCAN+rVV10": 9.9, "HSE06-D3(BJ)": 9.1, "rev-vdW-DF2": 9.9, "RPBE": null}, "spread_in_decades": 0.8}]}]}, "notes": ["A separate search over sites and conformers found no product of this equation alone that lies more than 0.05 eV below this path's.", "HSE06-D3(BJ)'s exact exchange is on VASP's coarser grid (PRECFOCK = Fast). "], "states": {"about": "All of these are r²SCAN+rVV10's, unless a key names another method. An atom's number is its place in the cell, and a bonded neighbour is any atom within about 1.3 times the sum of the covalent radii, which at a saddle can be a mere contact. Energies count from the surface before the step, with any arriving gas far away. An imaginary wavenumber is from DFT's curvature along a direction that the optimiser's model gave, so its size is roughly a lower limit. Stiff vibrations are the harmonic ones above 1300 cm⁻¹, of the atoms around the reacting bonds alone. A slab's gap and edges are those of the whole thin slab at its k-points, surface states and underside included, so they aren't the material's own. Where a molecule has no bound empty level, its LUMO is a state of its box. The dipole is the whole cell's, and is positive where its positive end is on top. Bader's charges are from VASP's smooth valence density, in basins that critic2 found, and in tests lay up to 0.23 e from those of our DFT code (about 6% of Si's, and 10% of H's). Bader's charges are left out where their basins were doubtful, and on a slab with covalent bonds between like atoms, where their signs can mislead. Hirshfeld's are on another scale, and are usually several times smaller. ", "in_order": [{"state": "the surface before the step", "is": "a minimum", "lengths_Å": {"La112–C113": 2.81, "La112–C114": 2.83, "La112–C115": 2.91, "La112–C116": 2.93, "La112–C117": 2.86}, "bonded_neighbours_Å": {"La112": "O106 2.30, O98 2.80, O105 2.88, 10 C at 2.81 to 2.93", "C113": "H118 1.08, C117 1.41, C114 1.41, La112 2.81", "C114": "H119 1.08, C113 1.41, C115 1.41, La112 2.83", "C115": "H120 1.08, C114 1.41, C116 1.41, La112 2.91", "C116": "H121 1.09, C117 1.41, C115 1.41, La112 2.93", "C117": "H122 1.08, C113 1.41, C116 1.41, La112 2.86"}, "gap_eV": {"r²SCAN+rVV10": 4.0, "HSE06-D3(BJ)": 4.66}, "band_edges_from_the_vacuum_eV": {"r²SCAN+rVV10": {"highest_filled": -5.69, "lowest_empty": -1.69}, "HSE06-D3(BJ)": {"highest_filled": -6.08, "lowest_empty": -1.42}}, "dipole_e_Å": -0.14}, {"state": "the arriving gas", "is": "a molecule of H₂O", "lengths_Å": {"O133–H134": 0.96}, "stiff_vibrations_per_cm": [1629, 3778, 3882], "bonded_neighbours_Å": {"O133": "H134 0.96, H135 0.96", "H134": "O133 0.96"}, "bader_charges_e": {"O133": -1.25, "H134": 0.62}, "hirshfeld_charges_e": {"O133": -0.31, "H134": 0.15}, "homo_lumo_gap_eV": {"r²SCAN+rVV10": 7.19, "HSE06-D3(BJ)": 7.95}}, {"state": "the adsorbed complex", "is": "a minimum off the path, the lowest that was found with the gas whole, which may lie at another site", "energy_eV": -0.84, "lengths_Å": {"O133–H134": 0.99, "O133–H104": 1.6, "H134–O106": 1.75}, "bonded_neighbours_Å": {"H104": "O100 1.00", "O106": "Si82 1.59, La112 2.33", "O133": "H135 0.97, H134 0.99", "H134": "O133 0.99"}, "gap_eV": {"r²SCAN+rVV10": 3.98, "HSE06-D3(BJ)": 4.67}, "dipole_e_Å": -0.15}, {"state": "the path's start", "is": "a minimum", "energy_eV": -0.53, "lengths_Å": {"H134–C114": 3.01, "La112–O133": 2.63, "O133–H134": 0.96, "La112–C113": 2.83, "La112–C114": 2.93, "La112–C115": 3.02, "La112–C116": 2.99, "La112–C117": 2.87}}, {"state": "the saddle", "is": "a saddle", "energy_eV": 0.22, "lengths_Å": {"H134–C114": 1.31, "La112–O133": 2.32, "O133–H134": 1.35, "La112–C113": 3.51, "La112–C114": 3.95, "La112–C115": 4.07, "La112–C116": 3.63, "La112–C117": 3.22}, "angles_deg": {"O133–H134–C114": 165, "La112–C114–H134": 42, "H134–O133–La112": 113, "C113–La112–O133": 56, "C114–La112–O133": 40, "C115–La112–O133": 53, "C116–La112–O133": 72, "C117–La112–O133": 75}, "imaginary_wavenumber_per_cm": 832, "bonded_neighbours_Å": {"La112": "O106 2.30, O133 2.32, O98 2.68, O105 2.85, O78 3.04, C125 2.81, C124 2.82, C126 2.82, C127 2.85, C123 2.86", "C113": "H118 1.08, C117 1.38, C114 1.45", "C114": "H119 1.09, H134 1.31, C113 1.45, C115 1.45", "C115": "H120 1.08, C116 1.38, C114 1.45", "C116": "H121 1.09, C115 1.38, C117 1.44", "C117": "H122 1.08, C113 1.38, C116 1.44", "O133": "H135 0.96, La112 2.32", "H134": "C114 1.31"}, "gap_eV": {"r²SCAN+rVV10": 4.06, "HSE06-D3(BJ)": 4.74}, "dipole_e_Å": -0.17}, {"state": "the path's end", "is": "a minimum", "energy_eV": -0.14, "lengths_Å": {"H134–C114": 1.1, "La112–O133": 2.15, "O133–H134": 2.36, "La112–C113": 3.64, "La112–C114": 4.14, "La112–C115": 4.7, "La112–C116": 4.61, "La112–C117": 3.96}, "bonded_neighbours_Å": {"La112": "O133 2.15, O106 2.30, O98 2.77, O105 2.94, C125 2.83, C124 2.84, C126 2.85, C127 2.87, C123 2.88", "C113": "H118 1.08, C117 1.35, C114 1.49", "C114": "H119 1.10, H134 1.10, C113 1.49, C115 1.50", "C115": "H120 1.08, C116 1.35, C114 1.50", "C116": "H121 1.08, C115 1.35, C117 1.46", "C117": "H122 1.08, C113 1.35, C116 1.46", "O133": "H135 0.96, La112 2.15", "H134": "C114 1.10"}, "gap_eV": {"r²SCAN+rVV10": 3.37, "HSE06-D3(BJ)": 4.22}, "dipole_e_Å": 0.1}, {"state": "the surface after the step", "is": "a minimum", "lengths_Å": {"La112–O133": 2.24}, "stiff_vibrations_per_cm": [3856], "bonded_neighbours_Å": {"La112": "O133 2.24, O106 2.30, O98 2.66, O105 2.77, O78 2.90, H102 2.65, C124 2.82, C125 2.83, C126 2.84, C123 2.85, C127 2.85", "O133": "H135 0.96, La112 2.24"}, "gap_eV": {"r²SCAN+rVV10": 4.26, "HSE06-D3(BJ)": 4.9}, "band_edges_from_the_vacuum_eV": {"r²SCAN+rVV10": {"highest_filled": -5.72, "lowest_empty": -1.46}, "HSE06-D3(BJ)": {"highest_filled": -6.17, "lowest_empty": -1.27}}, "dipole_e_Å": 0.02}, {"state": "the leaving gas", "is": "a molecule of C₅H₆", "lengths_Å": {"H134–C114": 1.1}, "bonded_neighbours_Å": {"C113": "H118 1.08, C117 1.35, C114 1.50", "C114": "H134 1.10, H119 1.10, C115 1.50, C113 1.50", "C115": "H120 1.08, C116 1.35, C114 1.50", "C116": "H121 1.08, C115 1.35, C117 1.46", "C117": "H122 1.08, C113 1.35, C116 1.46", "H134": "C114 1.10"}, "hirshfeld_charges_e": {"C113": -0.05, "C114": -0.07, "C115": -0.05, "C116": -0.06, "C117": -0.06, "H134": 0.06}, "homo_lumo_gap_eV": {"r²SCAN+rVV10": 4.14, "HSE06-D3(BJ)": 4.99}}]}, "structures": {"about": "Positions in Å of the reacting groups and the atoms that hold them, with the vacuum along +z. The slab is periodic in its plane, so two bonded atoms may be printed a cell apart. The minima and saddles are r²SCAN+rVV10's.", "the path's start": "La112 4.74 0.40 15.57; C113 4.77 -0.88 18.09; C114 3.48 -1.22 17.65; C115 3.61 -2.19 16.64; C116 4.99 -2.45 16.45; C117 5.71 -1.64 17.35; H118 5.00 -0.17 18.88; H119 2.55 -0.84 18.06; H120 2.78 -2.75 16.20; H121 5.41 -3.19 15.78; H122 6.78 -1.60 17.45; O133 2.52 1.48 16.47; H134 1.71 0.99 16.64; H135 2.46 1.83 15.54", "the saddle": "La112 4.64 0.48 15.30; C113 4.66 -1.83 17.94; C114 3.33 -2.36 17.71; C115 3.45 -3.21 16.54; C116 4.72 -3.08 16.03; C117 5.47 -2.19 16.89; H118 4.93 -1.17 18.76; H119 2.63 -2.56 18.51; H120 2.66 -3.84 16.15; H121 5.11 -3.59 15.16; H122 6.51 -1.92 16.77; O133 2.79 -0.04 16.59; H134 2.90 -1.23 17.20; H135 1.88 0.23 16.46", "the path's end": "La112 4.61 0.54 15.36; C113 4.65 -2.55 17.28; C114 3.22 -2.94 17.12; C115 3.24 -3.91 15.99; C116 4.51 -4.06 15.56; C117 5.39 -3.21 16.36; H118 5.01 -1.85 18.02; H119 2.82 -3.40 18.04; H120 2.37 -4.44 15.61; H121 4.86 -4.73 14.78; H122 6.47 -3.16 16.25; O133 3.19 0.23 16.96; H134 2.59 -2.05 16.95; H135 2.73 0.58 17.72"}, "notes_on_the_results": {"doubts": ["Another proposed path, which might be lower, came to nothing in DFT. What stays took another site."]}, "run_times": ["search for the lowest product with the learned potential PET-MAD and D3(BJ), 2 runs (135 to 143 atoms): 445 to 735 s each on 16 vCPUs (AMD EPYC).", "first guesses at the step's saddles with the learned potential PET-MAD and D3(BJ), 2 runs (135 to 143 atoms): 592 to 854 s each on 16 vCPUs (AMD EPYC).", "relaxations with a learned potential, and not DFT, 3 runs (124 to 135 atoms): 30 to 57 s each on one shared H100.", "checks of the proposed structures with the learned potential PET-MAD and D3(BJ), 3 runs (135 to 143 atoms): 72 to 441 s each on 8 vCPUs (AMD EPYC).", "r²SCAN+rVV10 relaxation in VASP, with the learned potential PET-MAD choosing the steps (112 atoms): 765 s on 16 vCPUs (AMD EPYC).", "r²SCAN+rVV10 single point in VASP, after a rough start in RPBE, 19 runs (112 to 135 atoms): 249 to 1,277 s each on 32 vCPUs (AMD EPYC, Intel Xeon).", "r²SCAN+rVV10 relaxation of a molecule in VASP, with the learned potential PET-MAD choosing the steps, 4 runs (3 to 31 atoms): 92 to 3,383 s each on 8 vCPUs (AMD EPYC, Intel Xeon).", "r²SCAN+rVV10 single point of a molecule in VASP, after a rough start in RPBE, 4 runs (3 to 31 atoms): 86 to 717 s each on 8 vCPUs (AMD EPYC, Intel Xeon).", "r²SCAN+rVV10 relaxation in VASP, with the learned potential PET-MAD choosing the steps, 15 runs (124 to 135 atoms): 411 to 1,514 s each on 32 vCPUs (AMD EPYC, Intel Xeon).", "search for the step's paths with the learned potential PET-MAD and D3(BJ) (135 atoms): 9,752 s on 16 vCPUs (AMD EPYC).", "searches for saddles and their ends with a learned potential, and not DFT, 3 runs (135 atoms): 22 to 652 s each on one shared H100.", "turning groups about their bonds, with no energies: 3 s on 4 vCPUs (AMD EPYC).", "r²SCAN+rVV10 search for saddles and their ends in VASP, with the learned potential PET-MAD choosing the steps (135 atoms): 17,552 s on 32 vCPUs (Intel Xeon).", "rev-vdW-DF2 single point of a molecule in VASP, after a rough start in RPBE, 2 runs (3 to 11 atoms): 31 to 112 s each on 8 vCPUs (AMD EPYC).", "RPBE single point of a molecule in VASP, after a rough start in RPBE, 2 runs (3 to 11 atoms): 17 to 64 s each on 8 vCPUs (AMD EPYC).", "HSE06-D3(BJ) single point of a molecule in VASP, after a rough start in RPBE, 2 runs (3 to 11 atoms): 25 to 39 s each on 8 vCPUs (AMD EPYC).", "rev-vdW-DF2 single point in VASP, after a rough start in RPBE, 5 runs (124 to 135 atoms): 437 to 925 s each on 16 vCPUs (AMD EPYC, Intel Xeon).", "RPBE single point in VASP, after a rough start in RPBE, 5 runs (124 to 135 atoms): 475 to 868 s each on 16 vCPUs (AMD EPYC, Intel Xeon).", "HSE06-D3(BJ) single point in VASP, after a rough start in RPBE, 5 runs (124 to 135 atoms): 513 to 696 s each on 32 vCPUs (AMD EPYC).", "r²SCAN+rVV10 force constants by finite differences in VASP, 5 runs (124 to 135 atoms): 2,019 to 9,498 s each on 32 vCPUs (AMD EPYC, Intel Xeon).", "r²SCAN+rVV10 force constants by finite differences in VASP, 2 runs (3 to 11 atoms): 363 to 1,821 s each on 8 vCPUs (AMD EPYC)."]}